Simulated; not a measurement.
{"reaction": "[Ti(C₆H₄O₂)(OH)₂(H₂O)₂] + C₆H₆O₂ ⇌ [Ti(C₆H₄O₂)₂(H₂O)₂] + 2 H₂O", "what": "Exchange of hydroxide, oxide or water for C₆H₆O₂, to give Ti(IV) with 2 × catecholate, at a net charge of 0", "ligand": {"name": "catecholate", "as_a_neutral_molecule": "C₆H₆O₂", "SMILES_without_its_movable_protons,_and_with_its_donors_numbered": "[O-:1]c1ccccc1[O-:2]"}, "about": "An equilibrium in water at 25 °C and infinite dilution, of the sort that decides what wet etches, cleans and polishes dissolve and keep in solution. A complex here has one central atom, and is given in its lowest form found, with whatever number of bound waters that has. Ions and ligands are crossed to fill series, so many of these species would really precipitate, polymerise or react further, or form too slowly to be seen, and none of that is considered.", "series": ["Exchange of hydroxide, oxide or water for C₆H₆O₂, to give M(IV) with 2 × catecholate, at a net charge of 0", "Exchange of hydroxide, oxide or water for L, with a charge of 0, to give Ti(IV) with 2 × L, at a net charge of 0", "Exchange of hydroxide, oxide or water for C₆H₆O₂, to give Ti(IV) with n × catecholate, at a net charge of 0", "Exchange of hydroxide, oxide or water for C₆H₆O₂, to give Ti(IV) with 2 × catecholate, at a net charge of q"], "method": {"solvent": "There are two models of the water, both inside a continuum. The fuller one gives each solute 12 explicit outer waters, beyond any that are bound to its centre. The other has no outer waters. The continuum has no hydrogen bonds, and hydrates small or highly charged ions too weakly, so without outer waters a reaction that neutralises charge is often too favourable by many powers of ten.", "structures": "The learned potential OrbMol-v2, with a cheap continuum and corrections from DFT, searched the number of bound waters, the donors, the protons' places, the shape and the conformation. The lowest forms were then relaxed in B3LYP-D4 by PySCF, in C-PCM water with SMD's radii, with def2-SVP on H to F, def2-TZVP on heavier atoms (less the main groups' f functions), and diffuse functions on N, chalcogens and halogens. They were ranked by their free energy in ωB97M-V, the main method, less 8 kJ/mol for each bound water, which is our estimate of its gain from outer waters. The lowest was given outer waters, as were any close second and any likely form with one or two more bound waters, which may last only among outer ones. The lowest of those was then taken, by that method and the potential's vibrations, or by DFT's own where those were in doubt. It's used in every method. The model with no outer waters uses the form from which that cluster was begun, which needn't be its own lowest. Except under its clusters, a species is described below as it is with no outer waters.", "outer_waters": "The learned potential searched about 250 arrangements of the outer waters on that form, and B3LYP-D4 relaxed the whole of the likeliest cluster in which the solute keeps its protons and ligands. Its vibrations are from one-sided differences of DFT's forces, less the potential's estimate of their anharmonic error. A solute X has the chemical potential of X(H₂O)₁₂, less that of (H₂O)₁₂ at a twelfth of the liquid's concentration. One minimum so stands for the liquid's many arrangements. Bound waters may come off as it relaxes, which leaves more than 12 outer ones, and those further ones are subtracted at water's own chemical potential. The solute's conformation isn't searched again among the waters, so it may keep an inner hydrogen bond that they would really open. A free ligand, or an ion with only water's ligands, usually has the mean of two or three independent searches. Any CCSD(T) value with outer waters is ωB97M-V's, plus what CCSD(T) changes in the reaction without them, in which each proton is for this counted as H₃O⁺ less H₂O. There is none if a species has another form among the waters.", "free_energies": "All methods share the terms for nuclear motion: a rigid rotor with B3LYP-D4's unscaled harmonic vibrations, from differences of its forces, with Grimme's free-rotor entropy for modes under about 100 cm⁻¹. Small imaginary wavenumbers, which waters' nearly free turns often give, count as real. The terms include the spin's multiplicity and the symmetry number, which for a complex and its clusters is that of its donors on the nearest ideal polyhedron, halved if it's chiral and its ligand isn't. A linear complex has the whole molecule's, if that is larger. Other forms, conformers and orbital degeneracy aren't counted. Solutes are at 1 mol/L, and water is the pure liquid.", "stand_ins": "So it searched again, with a closed-shell element standing in for the centre, for the outer waters of [Ti(C₆H₄O₂)(OH)₂(H₂O)₂], and for the outer waters of [Ti(C₆H₄O₂)₂(H₂O)₂]. DFT relaxed both results with the real element, and the second was taken if it was clearly lower or a new form.", "energies": "Final energies are single points by PySCF, in the def2-TZVPD basis with density fitting, in SMD's continuum of water at 25 °C, with SMD18's radii for Br and I and at least 2 Å for each metal. Elements past Kr have def2's scalar-relativistic core potentials, and there is no other relativity, no spin–orbit coupling and no counterpoise correction. The second continuum is C-PCM, with 1.2 times the van der Waals radii (1.32 Å for H, and at least 2.4 Å for metals) and no surface tensions. The values in a vacuum are on the same structures. There most ions with two or more negative charges don't bind their last electrons, which only the basis holds in.", "water": "With outer waters, a water molecule's chemical potential is the step from (H₂O)₁₂ to (H₂O)₁₃, by the means of about 16 searches of each. Without them, it's that of one molecule in the continuum, at 55.34 mol/L.", "properties": "Charges, spins and Wiberg's bond orders are of ωB97M-V's orbitals in SMD, in intrinsic atomic orbitals that are built on the free atoms' Hartree–Fock orbitals. The frontier levels are that calculation's too, where the lowest empty one is often a diffuse state, and the dipole is about the centre of mass.", "tests": "Of 464 species that were searched again with twice the starts, 13 came out over 14 kJ/mol lower with outer waters, which is 2.5 powers of ten in a constant, and 13 as much higher. The largest fall was 25 kJ/mol. Of 925 searches of outer waters on ions that had several, 1 ended over 25 kJ/mol above their middle one, or the lower of two. Such a stray is left out, but wouldn't be noticed in a complex with a ligand, which nearly always has only one. In 189 reactions with no outer waters, ωB97M-V/def2-QZVPPD was 2.9 kJ/mol from the main method on average (4.2% of their free energies' mean size). In 189 reactions with no outer waters, ωB97M-V by Psi4 was 0.9 kJ/mol from the main method on average (1.3% of their free energies' mean size).", "runs": "The runs below include those on rival forms, whose warnings needn't apply to the forms that are used."}, "results": [{"model": "with 12 outer waters", "equation": "[Ti(C₆H₄O₂)(OH)₂(H₂O)₂] + C₆H₆O₂ ⇌ [Ti(C₆H₄O₂)₂(H₂O)₂] + 2 H₂O", "known_error": "We found too few measured constants of this sort to check it. As a rough guide, this is the check of our binding constants. Against 553 binding constants that were measured, or follow from measured constants, ωB97M-V's values with 12 outer waters were 2.5 powers of ten off on average (50% of their mean size), with a mean error of +1.8.", "scatter": "Independent searches of one solute's outer waters scatter by about 6 kJ/mol, which here is a standard deviation of about 1.5 in the value.", "log₁₀ K of exchange": {"ωB97M-V": 5.2, "PBE0-D3(BJ)": 7.4, "r²SCAN-D4": 6.9}, "agreement": "The 3 methods agree in sign, and span 2.2, or 42% of ωB97M-V's value. They share the structures and the model of the water, whose errors aren't in that spread."}, {"model": "with no outer waters", "equation": "[Ti(C₆H₄O₂)(OH)₂(H₂O)₂] + C₆H₆O₂ ⇌ [Ti(C₆H₄O₂)₂(H₂O)₂] + 2 H₂O", "known_error": "We found too few measured constants of this sort to check it. As a rough guide, this is the check of our binding constants. Against 553 binding constants that were measured, or follow from measured constants, ωB97M-V's values with no outer waters were 9.3 powers of ten off on average (185% of their mean size), with a mean error of +9.3.", "log₁₀ K of exchange": {"ωB97M-V": 1.6, "PBE0-D3(BJ)": 2.9, "r²SCAN-D4": 3.0, "LC-ωPBE-D3(BJ)": 2.1}, "agreement": "The 4 methods agree in sign, and span 1.4, or 88% of ωB97M-V's value. They share the structures and the model of the water, whose errors aren't in that spread.", "in_another_continuum": {"ωB97M-V in C-PCM": 0.9}}], "free_energy's_parts_kJ_per_mol": {"ωB97M-V energy in a vacuum": 21.5, "ωB97M-V SMD solvation": -25.6, "B3LYP-D4 nuclear motion, with spin and symmetry": -4.9, "total with no outer waters": -9.1, "ωB97M-V change to the model with outer waters": -20.7, "total with 12 outer waters": -29.7}, "species": [{"species": "[Ti(C₆H₄O₂)(OH)₂(H₂O)₂]", "spin": "singlet", "coordination_number": 6, "shape": "distorted octahedral", "opposite_each_other": ["H₂O and OH", "H₂O and phenolic O of C₆H₄O₂", "OH and phenolic O of C₆H₄O₂"], "bonds_to_the_centre": [{"donor": "phenolic O of C₆H₄O₂", "B3LYP-D4_lengths_Å": [1.919, 1.969], "ωB97M-V_bond_orders": [0.75, 0.62]}, {"donor": "OH", "B3LYP-D4_lengths_Å": [1.841, 1.847], "ωB97M-V_bond_orders": [0.96, 0.96]}, {"donor": "H₂O", "B3LYP-D4_lengths_Å": [2.168, 2.23], "ωB97M-V_bond_orders": [0.3, 0.25]}], "ωB97M-V_charges_e": {"Ti": 1.49, "C₆H₄O₂": -1.06, "H₂O, on average": 0.17, "OH, on average": -0.38}, "most_positive_proton": {"on": "O", "ωB97M-V_charge_e": 0.442, "B3LYP-D4_bond_length_Å": 0.971}, "ωB97M-V_levels_eV": {"highest filled": -7.813, "lowest empty": 0.484}, "ωB97M-V_dipole_D": 11.35, "ωB97M-V_SMD_solvation_energy_kJ_per_mol": -155.6, "B3LYP-D4_zero_point_energy_kJ_per_mol": 425.3, "symmetry_number": 0.5, "searched": {"relaxations by the learned potential": 528, "constitutions ranked by DFT": 81, "forms that DFT began to relax": 11}, "other_forms": [{"form": "[Ti(C₆H₄O₂)(OH)₂(H₂O)]", "spin": "singlet", "shape": "trigonal bipyramidal", "donors": {"phenolic O of C₆H₄O₂": 2, "OH": 2, "H₂O": 1}, "free_energy_above_it_with_no_outer_waters_kJ_per_mol": {"ωB97M-V": 4.0, "PBE0-D3(BJ)": 0.2, "r²SCAN-D4": 7.8, "LC-ωPBE-D3(BJ)": -1.0}}], "its_clusters_with_outer_waters": [{"hydrogen_bonds_given_to_the_outer_waters": 6, "hydrogen_bonds_taken_from_them": 5, "ωB97M-V_charge_on_them_e": 0.12, "B3LYP-D4_bonds_to_the_centre_Å": {"phenolic O of C₆H₄O₂": [1.946, 1.993], "OH": [1.83, 1.851], "H₂O": [2.121, 2.249]}, "ωB97M-V_chemical_potential_less_that_with_no_outer_waters_kJ_per_mol": -7.9}]}, {"species": "C₆H₆O₂", "spin": "singlet", "the_ligands'_movable_protons_are_on": {"phenolic O": 2}, "most_positive_proton": {"on": "O", "ωB97M-V_charge_e": 0.426, "B3LYP-D4_bond_length_Å": 0.97}, "ωB97M-V_most_negative_donor's_charge_e": -0.57, "ωB97M-V_levels_eV": {"highest filled": -8.312, "lowest empty": 1.026}, "ωB97M-V_dipole_D": 3.54, "ωB97M-V_SMD_solvation_energy_kJ_per_mol": -33.1, "B3LYP-D4_zero_point_energy_kJ_per_mol": 284.4, "symmetry_number": 1, "searched": {"relaxations by the learned potential": 132, "constitutions ranked by DFT": 1, "forms that DFT began to relax": 2}, "its_clusters_with_outer_waters": [{"hydrogen_bonds_given_to_the_outer_waters": 2, "hydrogen_bonds_taken_from_them": 3, "ωB97M-V_charge_on_them_e": 0.05, "ωB97M-V_chemical_potential_less_that_with_no_outer_waters_kJ_per_mol": 5.6}, {"hydrogen_bonds_given_to_the_outer_waters": 2, "hydrogen_bonds_taken_from_them": 3, "ωB97M-V_charge_on_them_e": 0.03, "ωB97M-V_chemical_potential_less_that_with_no_outer_waters_kJ_per_mol": 10.7}, {"hydrogen_bonds_given_to_the_outer_waters": 2, "hydrogen_bonds_taken_from_them": 3, "ωB97M-V_charge_on_them_e": 0.04, "ωB97M-V_chemical_potential_less_that_with_no_outer_waters_kJ_per_mol": 4.7}]}, {"species": "[Ti(C₆H₄O₂)₂(H₂O)₂]", "spin": "singlet", "coordination_number": 6, "shape": "distorted octahedral", "opposite_each_other": ["H₂O and phenolic O of C₆H₄O₂", "H₂O and phenolic O of C₆H₄O₂", "phenolic O of C₆H₄O₂ and phenolic O of C₆H₄O₂"], "bonds_to_the_centre": [{"donor": "phenolic O of C₆H₄O₂", "B3LYP-D4_lengths_Å": [1.893, 1.901, 1.941, 1.944], "ωB97M-V_bond_orders": [0.83, 0.81, 0.7, 0.69]}, {"donor": "H₂O", "B3LYP-D4_lengths_Å": [2.13, 2.144], "ωB97M-V_bond_orders": [0.33, 0.31]}], "ωB97M-V_charges_e": {"Ti": 1.52, "C₆H₄O₂, on average": -0.96, "H₂O, on average": 0.2}, "most_positive_proton": {"on": "O", "ωB97M-V_charge_e": 0.447, "B3LYP-D4_bond_length_Å": 0.972}, "ωB97M-V_levels_eV": {"highest filled": -7.976, "lowest empty": -0.103}, "ωB97M-V_dipole_D": 12.67, "ωB97M-V_SMD_solvation_energy_kJ_per_mol": -152.7, "B3LYP-D4_zero_point_energy_kJ_per_mol": 587.8, "symmetry_number": 1.0, "searched": {"relaxations by the learned potential": 264, "constitutions ranked by DFT": 32, "forms that DFT began to relax": 9}, "other_forms": [{"form": "[Ti(C₆H₄O₂)(C₆H₅O₂)(OH)(H₂O)]", "spin": "singlet", "shape": "octahedral", "donors": {"phenolic O of C₆H₄O₂": 2, "phenolic O of C₆H₅O₂": 1, "phenolic OH of C₆H₅O₂": 1, "H₂O": 1, "OH": 1}, "the_ligands'_movable_protons_are_on": {"phenolic O, bound to the centre": 1}, "free_energy_above_it_with_no_outer_waters_kJ_per_mol": {"ωB97M-V": -3.9, "PBE0-D3(BJ)": -0.2, "r²SCAN-D4": 3.5, "LC-ωPBE-D3(BJ)": -6.1}}, {"form": "[Ti(C₆H₄O₂)(C₆H₅O₂)(OH)(H₂O)₂]", "spin": "singlet", "shape": "octahedral", "donors": {"phenolic O of C₆H₅O₂": 1, "phenolic O of C₆H₄O₂": 2, "H₂O": 2, "OH": 1}, "the_ligands'_movable_protons_are_on": {"phenolic O": 1}, "free_energy_above_it_with_no_outer_waters_kJ_per_mol": {"ωB97M-V": 9.6, "PBE0-D3(BJ)": 11.5, "r²SCAN-D4": 12.4, "LC-ωPBE-D3(BJ)": 10.4}}], "B3LYP-D4_harmonic_wavenumbers_cm⁻¹": "18 28 47 54 98 127 145 153 172 177 188 229 233 248 274 288 324 338 340 357 385 408 427 462 465 506 549 570 570 577 578 603 608 609 612 656 665 759 763 767 768 824 830 874 876 877 879 954 957 997 1000 1030 1031 1104 1105 1144 1144 1211 1213 1272 1278 1280 1282 1371 1373 1480 1481 1493 1494 1572 1583 1627 1628 1630 1631 3178 3178 3187 3187 3195 3195 3201 3201 3732 3736 3811 3814", "B3LYP-D4_atoms_Å": "Ti 0.000 0.000 0.000; O -1.413 0.021 -1.334; C -1.295 -0.904 -2.306; C -2.218 -1.152 -3.323; C -1.938 -2.165 -4.254; C -0.757 -2.913 -4.168; C 0.177 -2.666 -3.149; C -0.100 -1.660 -2.225; O 0.696 -1.292 -1.195; H -3.137 -0.564 -3.381; H -2.653 -2.370 -5.055; H -0.556 -3.699 -4.901; H 1.101 -3.243 -3.071; O 0.950 1.560 -0.526; C 1.897 2.013 0.324; C 2.632 3.188 0.176; C 3.591 3.505 1.152; C 3.804 2.661 2.248; C 3.063 1.477 2.399; C 2.109 1.158 1.434; O 1.313 0.070 1.428; H 2.457 3.839 -0.684; H 4.176 4.423 1.050; H 4.555 2.923 2.998; H 3.222 0.812 3.251; O -0.797 -1.643 1.123; O -1.395 1.173 1.102; H -1.341 -2.285 0.636; H -1.266 -1.460 1.954; H -1.165 1.438 2.008; H -2.334 0.924 1.109", "forms_compared_with_outer_waters": {"about": "Each is from its own search, and as DFT left it. Their free energies are by ωB97M-V and the learned potential's vibrations, and are unsure by about 10 kJ/mol. ", "forms": [{"form": "[Ti(C₆H₄O₂)₂(H₂O)₂]", "spin": "singlet", "shape": "octahedral", "donors": {"phenolic O of C₆H₄O₂": 4, "H₂O": 2}, "free_energy_kJ_per_mol": 0}, {"form": "[Ti(C₆H₄O₂)(C₆H₅O₂)(OH)(H₂O)]", "spin": "singlet", "shape": "octahedral", "donors": {"phenolic O of C₆H₄O₂": 2, "phenolic O of C₆H₅O₂": 1, "phenolic OH of C₆H₅O₂": 1, "H₂O": 1, "OH": 1}, "the_ligands'_movable_protons_are_on": {"phenolic O, bound to the centre": 1}, "free_energy_kJ_per_mol": 20}, {"form": "[Ti(C₆H₄O₂)(C₆H₅O₂)(OH)(H₂O)₂]", "spin": "singlet", "shape": "octahedral", "donors": {"phenolic O of C₆H₅O₂": 1, "phenolic O of C₆H₄O₂": 2, "H₂O": 2, "OH": 1}, "the_ligands'_movable_protons_are_on": {"phenolic O": 1}, "free_energy_kJ_per_mol": 33}]}, "its_clusters_with_outer_waters": [{"hydrogen_bonds_given_to_the_outer_waters": 4, "hydrogen_bonds_taken_from_them": 4, "ωB97M-V_charge_on_them_e": 0.19, "B3LYP-D4_bonds_to_the_centre_Å": {"phenolic O of C₆H₄O₂": [1.909, 1.947, 1.95, 1.957], "H₂O": [2.052, 2.066]}, "ωB97M-V_chemical_potential_less_that_with_no_outer_waters_kJ_per_mol": -39.7}], "the_first_cluster's_B3LYP-D4_atoms_Å": "Ti 0.000 0.000 0.000; O -1.323 0.035 -1.428; C -1.114 -0.798 -2.471; C -1.971 -0.988 -3.556; C -1.612 -1.922 -4.542; C -0.422 -2.649 -4.439; C 0.443 -2.461 -3.349; C 0.091 -1.531 -2.371; O 0.807 -1.243 -1.267; H -2.900 -0.419 -3.625; H -2.275 -2.080 -5.396; H -0.158 -3.373 -5.214; H 1.374 -3.024 -3.256; O 0.938 1.604 -0.438; C 2.055 1.887 0.260; C 2.842 3.029 0.118; C 3.983 3.162 0.927; C 4.322 2.171 1.855; C 3.530 1.020 2.000; C 2.396 0.887 1.200; O 1.520 -0.138 1.226; H 2.567 3.796 -0.610; H 4.610 4.052 0.827; H 5.213 2.290 2.477; H 3.786 0.243 2.724; O -0.738 -1.622 1.018; O -1.277 1.121 1.174; H -1.365 -2.194 0.493; H -1.036 -1.592 1.979; H -0.807 1.565 1.948; H -2.102 0.695 1.559; O -4.458 -1.649 0.446; H -3.781 -2.304 0.165; H -5.281 -2.146 0.563; O -3.438 0.088 2.313; H -3.888 -0.532 1.692; H -4.052 0.849 2.455; O 1.786 -3.531 -0.099; H 1.493 -2.676 -0.495; H 1.922 -3.328 0.839; O -0.449 -5.090 -0.481; H -0.521 -5.717 0.255; H 0.373 -4.567 -0.298; O -4.967 2.364 2.454; H -4.456 2.714 1.680; H -4.744 2.950 3.193; O 1.988 -1.949 3.158; H 1.360 -2.681 3.068; H 1.819 -1.366 2.374; O -3.996 0.660 -1.148; H -4.301 -0.099 -0.607; H -3.039 0.470 -1.285; O -1.577 -1.498 3.509; H -2.310 -0.873 3.308; H -0.908 -0.976 4.006; O 0.017 2.153 3.211; H -0.529 2.716 3.779; H 0.255 1.373 3.769; O -2.308 -3.144 -0.514; H -1.707 -3.939 -0.509; H -2.236 -2.781 -1.413; O -3.471 2.965 0.238; H -3.754 2.168 -0.278; H -2.587 2.706 0.552; O 0.574 -0.134 4.633; H 1.190 -0.793 4.221; H 0.788 -0.115 5.578"}], "run_times": ["a search by a learned potential (OrbMol-v2, with a cheap continuum), with single points by B3LYP-D4 in C-PCM water in PySCF, 3 runs (3 to 26 atoms): 18 to 668 s each on 8 vCPUs (AMD EPYC).", "relaxation of the likeliest forms by B3LYP-D4 in C-PCM water, in PySCF, 2 runs (26 atoms): 176 to 996 s each on 8 vCPUs (AMD EPYC).", "a search by a learned potential (OrbMol-v2, with a cheap continuum), with single points and forces by B3LYP-D4 in C-PCM water in PySCF, 2 runs (26 to 29 atoms): 913 to 1,288 s each on 8 vCPUs (AMD EPYC).", "relaxation of the likeliest forms by B3LYP-D4 in C-PCM water, in PySCF, 2 runs (3 to 14 atoms): 17 to 51 s each on 4 vCPUs (AMD EPYC).", "vibrations by B3LYP-D4 in C-PCM water, in PySCF, 2 runs (3 to 14 atoms): 5 to 352 s each on 4 vCPUs (AMD EPYC).", "def2-TZVPD single points in PySCF, in four functionals in SMD water, and in ωB97M-V also in C-PCM and a vacuum, 7 runs (3 to 23 atoms): 11 to 2,069 s each on 4 vCPUs (AMD EPYC).", "def2-TZVPD single points in PySCF, in four functionals in SMD water, and in ωB97M-V also in C-PCM and a vacuum, 3 runs (26 to 31 atoms): 741 to 2,092 s each on 8 vCPUs (AMD EPYC).", "vibrations by B3LYP-D4 in C-PCM water, in PySCF, 2 runs (20 to 23 atoms): 530 to 761 s each on 16 vCPUs (AMD EPYC).", "a search for forms with more bound waters by a learned potential (OrbMol-v2, with a cheap continuum), with single points by B3LYP-D4 in C-PCM water in PySCF, 2 runs (26 to 34 atoms): 119 to 179 s each on 8 vCPUs (AMD EPYC).", "a search of outer waters by a learned potential (OrbMol-v2, with a cheap continuum), 7 runs (50 to 70 atoms): 992 to 1,991 s each on 32 vCPUs (AMD EPYC, Intel Xeon).", "relaxation with outer waters by B3LYP-D4 in C-PCM water, in PySCF, 5 runs (50 to 59 atoms): 470 to 1,280 s each on 16 vCPUs (AMD EPYC).", "a search of outer waters by a learned potential (OrbMol-v2, with a cheap continuum), with a closed-shell stand-in for the centre, 4 runs (59 to 70 atoms): 1,307 to 2,543 s each on 32 vCPUs (AMD EPYC, Intel Xeon).", "vibrations with outer waters by B3LYP-D4 in C-PCM water, in PySCF, 14 runs (50 to 67 atoms): 1,084 to 6,008 s each on 32 vCPUs (AMD EPYC, Intel Xeon).", "def2-TZVPD single points in PySCF, in three functionals in SMD water (59 atoms): 1,283 s on 32 vCPUs (AMD EPYC).", "def2-TZVPD single points in PySCF, in three functionals in SMD water, 3 runs (50 atoms): 753 to 996 s each on 16 vCPUs (AMD EPYC, Intel Xeon).", "a search by a learned potential (OrbMol-v2, with a cheap continuum), with single points and forces by B3LYP-D4 in C-PCM water in PySCF (40 atoms): 1,933 s on 16 vCPUs (AMD EPYC).", "relaxation of the likeliest forms by B3LYP-D4 in C-PCM water, in PySCF (37 atoms): 1,568 s on 16 vCPUs (AMD EPYC).", "def2-TZVPD single points in PySCF, in four functionals in SMD water, and in ωB97M-V also in C-PCM and a vacuum, 2 runs (34 to 37 atoms): 1,074 to 2,131 s each on 16 vCPUs (AMD EPYC, Intel Xeon).", "vibrations by B3LYP-D4 in C-PCM water, in PySCF, 3 runs (31 to 34 atoms): 883 to 1,450 s each on 32 vCPUs (AMD EPYC, Intel Xeon).", "relaxation with outer waters by B3LYP-D4 in C-PCM water, in PySCF, 6 runs (67 to 70 atoms): 1,170 to 1,786 s each on 32 vCPUs (AMD EPYC).", "def2-TZVPD single points in PySCF, in three functionals in SMD water, 3 runs (67 to 70 atoms): 1,797 to 2,093 s each on 60 vCPUs (AMD EPYC, Intel Xeon)."]}